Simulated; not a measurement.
{"formula": "Hf2Co2Pt2ZnAl", "space_group": "P-4m2", "property": "magnetic moments under pressure", "method": {"name": "r²SCAN, from cells of slightly less and more volume with the shape and atoms relaxed, at 0 K", "program": "dft", "known_error": "In our tests of r²SCAN on three strongly magnetic metals, the net moment's fall with pressure was within 12% of the measured one in two of them, but three times too small in YFe₂, and in 29 crystals whose d ln m/d ln V was 1 or more, another meta-GGA found no magnetic order in half, and typically differed by a factor of two in the rest."}, "notes": ["The values leave out spin–orbit coupling.", "The remaining notes are on the crystal's structure and ground state.", "r²SCAN puts the magnetic metals Cr, Fe and Co too low in energy beside many of their compounds, so one that has been made can seem unstable, most of all where that element is among its competing phases.", "r²SCAN can give a metal moments that are too large, or that the real one lacks, and can choose the wrong order."], "structure": {"cell": {"a": 4.418, "c": 6.239}, "sites": [["Hf", "1a", 0, 0, 0], ["Hf", "1c", 0.5, 0.5, 0.5], ["Co", "2g", 0, 0.5, 0.2505], ["Pt", "2g", 0, 0.5, 0.7444], ["Zn", "1b", 0.5, 0.5, 0], ["Al", "1d", 0, 0, 0.5]], "relaxed_in": "r²SCAN", "starting_structure": "a calculated one from the Open Quantum Materials Database"}, "values": {"log_moment_slope_with_log_volume": 0.7, "hydrostatic_bulk_modulus_GPa": 178}, "ground_state": {"method": "r²SCAN", "program": "dft", "energy_above_hull_meV_per_atom": 19, "magnetic_order": "antiferromagnetic"}, "notes_on_the_results": {"notes": ["With 2% less and more volume (steps of 0.02 in ln V), and the shape and atoms relaxed, in the same magnetic order, the pressure changes by +3.73 and −3.41 GPa, which is a bulk modulus of 178 GPa. Each 1% of volume changes a by 0.33% and c by 0.34%.", "The integral of the spin density's size, which is 0.49 μB per atom, changes by −1.41% when squeezed and by +1.40% when stretched, so d ln m/d ln V is 0.70."]}, "run_times": {"this_property": ["r²SCAN relaxation in a fixed cell, 6 runs (16 atoms, 360 k-points, spin-polarised): from 1.7 min (1 step) to 2.5 min (3 steps) on 16 vCPUs (Intel Xeon), summing to 13 min."]}}